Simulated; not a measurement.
{"formula": "CaCuScTe3", "space_group": "P2_1/m", "property": "Seebeck coefficient against doping and temperature", "of": {"carriers": "holes"}, "method": {"name": "Boltzmann equation at a constant relaxation time, on r²SCAN's bands with spin–orbit coupling and without rVV10", "program": "The DFT code and BoltzTraP2 26.3.1", "known_error": "In our tests on 18 doped crystals with gaps under 1 eV in r²SCAN, it missed 76 measured coefficients by 24 μV/K in the median, and nine in ten by under 100. Our checks add no k-points between the lines that a note describes, so a value can occasionally be off by several times what they show, above all where many bands cross near an edge, as in a supercell."}, "notes": ["The undoped values hang on the gap, and the coefficient above all on the assumption that electrons and holes have the same relaxation time. At 300 K they hold only for a perfect crystal, since a real one's defects can outnumber so few carriers.", "Each mass is that of one parabolic band with as many holes and the same conductivity or Seebeck coefficient. Those are of the holes alone, and count the undoped crystal's own among them.", "The values without an axis are for grains of all orientations side by side. In so low a symmetry the axes are the conductivity's principal ones, which are found anew at each doping and temperature.", "While one sign of carrier conducts, the coefficient depends on how the relaxation time changes with energy, and not on its length. The second set of values has scattering in proportion to the density of states, which in doped crystals missed measurements by more, nearly always falling short, and sometimes had the wrong sign.", "The highest power factor is sought among the dopings of 10¹⁷ to 10²¹ per cm³ that give the coefficient the carriers' own sign, and leave the Fermi level within 0.5 eV of the gap.", "Doping only moves the Fermi level in the static crystal's bands, which is crude at 10²¹ per cm³. Phonon drag and polarons are left out, and whether the crystal can be so doped or so heated isn't calculated.", "The remaining notes are on the crystal's structure and ground state.", "r²SCAN+rVV10 puts Cu's and Ag's filled d levels too high, so such a compound's gap is typically 0.6 to 1.1 eV too narrow, and can close.", "With spin–orbit coupling a gap in r²SCAN+rVV10 is usually too narrow, so it needn't be nearer the real one than the gap without."], "caution": "Some of these results are doubtful; see the notes after them.", "structure": {"cell": {"a": 8.273, "b": 4.133, "c": 9.711, "beta": 103.53}, "sites": [["Ca", "2e", 0.2006, 0.25, 0.2726], ["Cu", "2e", 0.0729, 0.25, 0.5797], ["Sc", "2e", 0.6774, 0.25, 0.1672], ["Te", "2e", 0.0851, 0.25, 0.8542], ["Te", "2e", 0.5767, 0.25, 0.851], ["Te", "2e", 0.7453, 0.25, 0.4716]], "relaxed_in": "r²SCAN+rVV10", "starting_structure": "a calculated one from the Alexandria database"}, "values": {"net_doping_per_cm3": [1e+18, 1e+19, 1e+20, 1e+21], "seebeck_coefficient_microvolt_per_K": {"300 K": [419, 238, 95, 27], "600 K": [40, 253, 169, 52], "900 K": [-6, 66, 201, 76]}, "seebeck_coefficient_with_scattering_by_density_of_states_microvolt_per_K": {"300 K": [358, 174, 36, 20], "600 K": [35, 191, 93, 29], "900 K": [-44, 10, 121, 37]}, "seebeck_coefficient_by_axis_microvolt_per_K": {"best conducting": {"300 K": [422, 239, 95, 23], "600 K": [85, 268, 168, 47], "900 K": [26, 95, 202, 70]}, "second": {"300 K": [421, 238, 98, 31], "600 K": [-114, 271, 172, 62], "900 K": [-137, -28, 213, 85]}, "third": {"300 K": [375, 226, 77, 42], "600 K": [220, 55, 157, 72], "900 K": [242, 146, 135, 101]}}, "conductivity_over_relaxation_time_1e18_per_ohm_m_s": {"300 K": [0.064, 0.62, 5.1, 29], "600 K": [0.37, 0.61, 4.4, 28], "900 K": [1.4, 1.5, 4.1, 27]}, "conductivity_over_relaxation_time_by_axis_1e18_per_ohm_m_s": {"best conducting": {"300 K": [0.13, 1.2, 10, 58], "600 K": [0.69, 1.2, 9.1, 55], "900 K": [2.7, 2.8, 8.2, 52]}, "second": {"300 K": [0.051, 0.49, 4.1, 24], "600 K": [0.32, 0.48, 3.6, 24], "900 K": [1.3, 1.2, 3.3, 23]}, "third": {"300 K": [0.012, 0.11, 0.78, 5.2], "600 K": [0.1, 0.13, 0.66, 5.0], "900 K": [0.36, 0.42, 0.69, 4.9]}}, "undoped_seebeck_coefficient_microvolt_per_K": {"300 K": 12, "600 K": -8, "900 K": -14}, "undoped_seebeck_coefficient_with_scattering_by_density_of_states_microvolt_per_K": {"300 K": 149, "600 K": -4, "900 K": -50}, "undoped_seebeck_coefficient_by_axis_microvolt_per_K": {"best conducting": {"300 K": 87, "600 K": 38, "900 K": 17}, "second": {"300 K": -245, "600 K": -178, "900 K": -146}, "third": {"300 K": 350, "600 K": 271, "900 K": 250}}, "undoped_conductivity_over_relaxation_time_1e18_per_ohm_m_s": {"300 K": 0.011, "600 K": 0.37, "900 K": 1.4}, "undoped_conductivity_over_relaxation_time_by_axis_1e18_per_ohm_m_s": {"best conducting": {"300 K": 0.019, "600 K": 0.67, "900 K": 2.7}, "second": {"300 K": 0.0096, "600 K": 0.34, "900 K": 1.3}, "third": {"300 K": 0.0029, "600 K": 0.093, "900 K": 0.36}}, "undoped_carriers_of_each_sign_per_cm3": {"300 K": 8.8e+16, "600 K": 3.6e+18, "900 K": 1.6e+19}, "fermi_level_below_the_valence_band_top_eV": {"300 K": [-0.06, 0.0, 0.11, 0.35], "600 K": [-0.12, -0.06, 0.07, 0.35], "900 K": [-0.13, -0.11, 0.03, 0.33]}, "conductivity_mass_in_electron_masses": {"300 K": [0.45, 0.46, 0.56, 0.98], "600 K": [0.56, 0.57, 0.64, 1.0], "900 K": [0.68, 0.68, 0.73, 1.0]}, "seebeck_mass_in_electron_masses": {"300 K": [0.6, 0.62, 0.73, 0.89], "600 K": [0.72, 0.72, 0.79, 0.89], "900 K": [0.8, 0.8, 0.83, 0.88]}, "highest_power_factor_over_relaxation_time_1e10_W_per_m_K2_s": {"300 K": 4.6, "600 K": 13, "900 K": 21}, "doping_at_that_power_factor_per_cm3": {"300 K": 7e+19, "600 K": 2e+20, "900 K": 3e+20}, "seebeck_coefficient_at_that_power_factor_microvolt_per_K": {"300 K": 112, "600 K": 132, "900 K": 141}, "gap_of_these_bands_eV": 0.27}, "ground_state": {"method": "r²SCAN+rVV10", "program": "dft", "energy_above_hull_meV_per_atom": 10, "magnetic_order": "none"}, "notes_on_the_results": {"notes": ["The undoped crystal's own electrons and holes change the coefficient by 10 μV/K or more up to 10¹⁹ per cm³ at 600 K and up to 10²⁰ at 900 K, and the second set's often at heavier doping and lower temperature too. Those values, of which some even have their sign reversed, hang on the gap, and on giving electrons and holes the same relaxation time. r²SCAN usually makes a gap too narrow. HSE06 gives these bands a gap of 0.70 eV.", "The bands have a gap of 0.27 eV, against a gap of 0.38 eV without spin–orbit coupling.", "Within 0.3 eV of their top, the valence bands have maxima at Γ (one valley) and at Γ (one valley, 0.27 eV lower).", "The sums count the calculated bands' states within 1.2 eV of the band edges, with BoltzTraP2's limit on the Fermi function's argument (fd._FD_XMAX) set to 60. For the second set, our script finds the mean squared velocity at each energy in bins of 0.005 meV, on up to eight randomly shifted k-meshes.", "BoltzTraP2 interpolated the bands from 745 k-points that symmetry leaves distinct, and misses further points near the edges by about 1 meV. The crystal's lattice planes lie up to 9.4 Å apart, so each k-point near a band edge was put on a line of 16 across the zone, at right angles to those planes. As a check, the sums were repeated with lines of half as many, and with a Fourier series that is smoother from one line to the next, and on a coarser mesh of the interpolated bands, each time with other random shifts. That changes the given tables of Seebeck coefficients and conductivities by 1% or less, with a coefficient's size taken as at least 86 μV/K and at most 500."]}, "run_times": {"this_property": ["r²SCAN single point, 2 runs (12 atoms): 13 s (30 k-points) and 31 s (120 k-points) on 4 vCPUs (AMD EPYC).", "r²SCAN single point with band energies (12 atoms, 80 k-points, bands at 141 k-points): 25 s on 16 vCPUs (AMD EPYC).", "r²SCAN single point with band energies (12 atoms, 80 k-points, bands at 20 k-points): 20 s on 4 vCPUs (AMD EPYC).", "r²SCAN+SOC single point with band energies, 3 runs (12 atoms, 60 k-points): from 24 s (bands at 39 k-points) to 1.7 min (bands at 120 k-points) on 16 vCPUs (Intel Xeon), summing to 3.3 min.", "r²SCAN+SOC single point with band energies, 3 runs (12 atoms, 60 k-points): from 3.6 min (bands at 179 k-points) to 5.4 min (bands at 180 k-points) on 16 vCPUs (Intel Xeon), summing to 13 min.", "BoltzTraP2, band interpolation and Boltzmann transport, 4 runs (12 atoms, 9 bands): from 12 s (378 irreducible k-points) to 30 s (745 irreducible k-points) on 4 vCPUs (AMD EPYC), summing to 69 s.", "BoltzTraP2, band interpolation and search for valleys (12 atoms, 9 bands, 212 irreducible k-points): 3 s on 4 vCPUs (Intel Xeon).", "Together these used 4.7 vCPU-hours."]}}